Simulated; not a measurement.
{"formula": "Rb3PuO4(OH)2·H2O", "space_group": "P2_1/c", "property": "magnetic ground state among collinear orders", "method": {"name": "r²SCAN", "program": "dft", "known_error": "On compounds of Ce, Yb and the actinides in our tests, it told rightly whether a magnet has a net moment or is an antiferromagnet in 29 of 41, and gave moments to 30 of 43 that have no magnetic order."}, "notes": ["The moments are spins alone, and a site's is that within a sphere whose radius is about 0.4 of its atom's shortest bond.", "A label such as O3 counts that element's sites, in the structure's order.", "The values with spin–orbit coupling rest on a further run, with no atom moved and the spins started along c. All the others leave it out. A small change in an actinide's spin doesn't show that the coupling matters little.", "A partly filled 5f shell has several states in r²SCAN, and a calculation can end in one that is up to 0.1 eV per atom above the lowest, with another gap and another ranking of the magnetic orders.", "The moments on plutonium are the spins alone, without the orbital moment, which opposes the spin and is usually as large or larger. The real moments on plutonium, and their order, may be quite different, or they may vanish.", "r²SCAN puts the filled 5f levels of plutonium too high and the empty ones too low, so the real gap may be much wider than r²SCAN's, as it was by 1.5 to 2 eV in our tests of three dioxides.", "With spin–orbit coupling a gap in r²SCAN is usually too narrow, so it needn't be nearer the real one than the gap without."], "caution": "Some of these results are doubtful; see the notes after them.", "values": {"magnetic_order": "ferromagnetic", "kind_of_order_is_decided_in_this_method": false, "net_moment_μB_per_formula_unit": 1.0, "magnetisation_T": 0.054, "site_moments_μB": {"Pu": 0.96, "O3": -0.05, "O4": -0.04, "O6": -0.04, "O7": -0.05}, "with_spin_orbit": {"sizes_of_spin_moments_μB": {"Pu": 0.91}, "net_spin_moment_μB_per_formula_unit": 0.96}, "without_it_on_the_same_k_points": {"sizes_of_spin_moments_μB": {"Pu": 0.96}, "net_spin_moment_μB_per_formula_unit": 1.0}, "list_of_orders": [{"order": "spins opposed in all of the Pu–Pu pairs at 5.83 Å, all at 6.28 Å and none at 6.79 Å", "energy_meV_per_magnetic_atom": -0.1}, {"order": "spins opposed in all of the Pu–Pu pairs at 5.83 Å, all at 6.28 Å and all at 6.79 Å", "energy_meV_per_magnetic_atom": -0.1}, {"order": "spins opposed in all of the Pu–Pu pairs at 5.83 Å, all at 6.28 Å and half at 6.79 Å", "energy_meV_per_magnetic_atom": 0.0}, {"order": "spins opposed in all of the Pu–Pu pairs at 5.83 Å, none at 6.28 Å and all at 6.79 Å", "energy_meV_per_magnetic_atom": 0.0}, {"order": "parallel spins", "energy_meV_per_magnetic_atom": 0}]}, "structure": {"cell": {"a": 6.419, "b": 11.247, "c": 13.502, "beta": 116.8}, "sites": [["Rb", "4e", 0.0091, 0.2207, 0.2439], ["Rb", "4e", 0.261, 0.6222, 0.0536], ["Rb", "4e", 0.4585, 0.5395, 0.632], ["Pu", "4e", 0.3708, 0.2053, 0.5922], ["O", "4e", 0.0469, 0.1665, 0.0087], ["O", "4e", 0.0609, 0.0189, 0.8621], ["O", "4e", 0.1993, 0.1094, 0.6418], ["O", "4e", 0.2591, 0.1166, 0.4597], ["O", "4e", 0.3136, 0.5738, 0.8234], ["O", "4e", 0.4583, 0.6983, 0.4572], ["O", "4e", 0.4852, 0.2088, 0.2258], ["H", "4e", 0.014, 0.1125, 0.056], ["H", "4e", 0.0611, 0.0775, 0.9185], ["H", "4e", 0.0804, 0.5399, 0.7081], ["H", "4e", 0.299, 0.5135, 0.8711]], "relaxed_in": "r²SCAN", "starting_structure": "a calculated one from the Materials Project"}, "ground_state": {"method": "r²SCAN", "program": "dft", "energy_above_hull_meV_per_atom": 0}, "notes_on_the_results": {"notes": ["By their coarse meshes of k-points, the list's energies can be several meV off.", "The lowest orders that were compared lie within 1 meV per magnetic atom of each other, so in this method the crystal would order only below about 10 K, if at all, unless other pairs of spins couple more strongly.", "The magnetic order is undecided, since the lowest states are too close to rank with confidence. One of them has opposed spins and no net moment, and the values are for another.", "No state is clearly lower than this one, of those found from 14 collinear starts. The list's distances and energies, per Pu, are from rougher runs with fewer k-points, on the structure relaxed from parallel spins. With the full k-points, and relaxed only where that promised a gain, the best other state lies 0.1 meV per Pu lower. That is so slight that parallel spins are shown by convention. The list leaves out further states, from 0.0 up.", "The ground state's band edges weren't searched for again with spin–orbit coupling, so its gap with that may be too wide."]}}